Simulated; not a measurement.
{"formula": "YAg2F6", "space_group": "Immm", "property": "magnetic moments under pressure", "method": {"name": "r²SCAN, from cells of slightly less and more volume with the shape and atoms relaxed, at 0 K", "program": "dft", "known_error": "In our tests of r²SCAN on three strongly magnetic metals, the net moment's fall with pressure was within 12% of the measured one in two of them, but three times too small in YFe₂, and in 29 crystals whose d ln m/d ln V was 1 or more, another meta-GGA found no magnetic order in half, and typically differed by a factor of two in the rest."}, "notes": ["The remaining notes are on the crystal's structure and ground state.", "Without a U, r²SCAN can turn an insulating oxide or halide with moments into a metal.", "r²SCAN can give a metal moments that are too large, or that the real one lacks, and can choose the wrong order."], "caution": "Some of these results are doubtful; see the notes after them.", "structure": {"cell": {"a": 3.736, "b": 5.462, "c": 12.158}, "sites": [["Ag", "4i", 0, 0, 0.3307], ["Y", "2a", 0, 0, 0], ["F", "4h", 0, 0.2712, 0.5], ["F", "8l", 0, 0.2491, 0.1539]], "relaxed_in": "r²SCAN", "starting_structure": "a calculated one from the Alexandria database"}, "values": {"log_moment_slope_with_log_volume": 0.11, "hydrostatic_bulk_modulus_GPa": 87.7}, "ground_state": {"method": "r²SCAN", "program": "dft", "energy_above_hull_meV_per_atom": 47, "magnetic_order": "ferromagnetic", "kind_of_order_is_decided_in_this_method": false}, "notes_on_the_results": {"notes": ["With 2% less and more volume (steps of 0.02 in ln V), and the shape and atoms relaxed, in the same magnetic order, the pressure changes by +1.86 and −1.65 GPa, which is a bulk modulus of 87.7 GPa. Each 1% of volume changes a by 0.18%, b by 0.36% and c by 0.46%.", "The integral of the spin density's size, which is 0.12 μB per atom, changes by −0.22% when squeezed and by +0.21% when stretched, so d ln m/d ln V is 0.11. The net moment doesn't change.", "Its elastic constants didn't settle whether the structure is mechanically stable, and these results are for it with its symmetry kept.", "The remaining notes are on the crystal's structure and ground state.", "The magnetic order is undecided, since the lowest states are too close to rank with confidence."]}, "run_times": {"this_property": ["r²SCAN relaxation in a fixed cell, 6 runs (9 atoms, 800 k-points, spin-polarised): from 13 s (2 steps) to 31 s (4 steps) on 16 vCPUs, summing to 2.1 min."]}}